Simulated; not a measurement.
{"formula": "YSc4O", "space_group": "Cmcm", "property": "orbital make-up of the electronic states", "method": {"name": "r²SCAN, with Löwdin's projections of the states", "program": "our DFT code", "known_error": "In our tests on 61 crystals, our DFT code and VASP agreed within 0.05 eV on a centre and 1 point on a share nine times in ten, but another choice of orbitals often changes a share by 10 to 60% of itself, and typically moves a centre by 0.1 eV, or by 0.3 for an early metal's d and 0.7 for a metal's p."}, "notes": ["Our DFT code projects the states on free atoms' orbitals, made orthogonal by Löwdin's method, and our own script averages over energy, so counts and shares are approximate.", "A shell's centre is the mean energy of the middle 80% of its filled states, over all its element's atoms, and its marks are the means around their 10% and 90% points. Its count includes its share of the bonds, so a formally empty shell has one too.", "What a shell has below the lowest energy that is counted, as in the 2s bands of N, O and F, is left out, so its count can be short.", "Energies are from the Fermi level, and states are counted down to −12 eV. A shell may have gaps between its marks, so its centre is a mean and needn't be a level. Weight in a distant band can pull a mark far out, and the centre too.", "Densities of states are of both spins, and are converged to about 5%, except beside narrow peaks and in dips. Those at the Fermi level are averaged over about 0.1 eV, so beside a steep edge they take in its tail.", "The rest of the states lies in shells that aren't named, such as most elements' outer s, or in no orbital, as between the atoms. Most metals' empty p shells aren't projected on, so their neighbours' counts and shares take in part of that weight.", "The d shells of Y and Sc are wide enough to take in part of the neighbours' states, so their weight in the filled states and at the Fermi level can be too high."], "structure": {"cell": {"a": 5.043, "b": 15.611, "c": 6.402}, "sites": [["Y", "4c", 0, 0.2071, 0.25], ["Sc", "4c", 0, 0.803, 0.25], ["Sc", "4c", 0, 0.9956, 0.25], ["Sc", "8f", 0, 0.4032, 0.003], ["O", "4c", 0, 0.5017, 0.25]], "relaxed_in": "r²SCAN", "starting_structure": "a calculated one from the Alexandria database"}, "values": {"filled_shells": {"Y 4d": {"electrons_per_atom": 2.5, "centre_eV": -0.93, "lower_mark_eV": -1.8, "upper_mark_eV": -0.2}, "Sc 3d": {"electrons_per_atom": 1.8, "centre_eV": -0.93, "lower_mark_eV": -4.4, "upper_mark_eV": -0.2}, "O 2p": {"electrons_per_atom": 5.0, "centre_eV": -6.07, "lower_mark_eV": -6.5, "upper_mark_eV": -5.2}}, "states_at_the_fermi_level_per_eV_per_atom": 0.89, "mean_states_per_eV_per_atom_in_ranges_from_the_fermi_level": {"−1.5 to 0 eV": 1.02, "−0.3 to 0 eV": 1.18, "0 to 0.3 eV": 0.88, "0 to 1.5 eV": 0.98}, "shares_at_the_fermi_level_percent": {"Sc 3d": 75, "Y 4d": 14, "O 2p": 1, "the rest": 11}, "states_at_the_fermi_level_per_eV_per_atom_of_its_element": {"Y 4d": 0.74, "Sc 3d": 1.0, "O 2p": 0.028}}, "ground_state": {"method": "r²SCAN", "program": "our DFT code", "energy_above_hull_meV_per_atom": 134, "magnetic_order": "none"}, "notes_on_the_results": {"notes": ["Within 1.5 eV of the Fermi level the density of states, per eV and atom and averaged over about 0.1 eV, is highest (1.44) at the upper end of that range. Within 1.5 eV of the Fermi level it is lowest (0.59) at −1.20 eV."]}, "run_times": {"this_property": ["Our DFT code, r²SCAN single point with density of states (12 atoms, 384 k-points, 1,960-point k-mesh for the density of states): 51 s on 16 vCPUs (AMD EPYC)."]}}